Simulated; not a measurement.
{"fragment": "CH2C(CH)N", "formula": "C3H3N", "face": "θ-CuAl₂(101)", "about": "Part of a network of reactions for the thermal atomic layer deposition of CuAl2 on itself. The slab was cut from the crystal at rev-vdW-DF2's lattice (a = 6.044, c = 4.870 Å), and is 6.3 Å thick, with its lowest 42% of atoms held and Al and Cu outermost. In rev-vdW-DF2 its surface energy is 20% above that of the lowest face that was tried, (001), at chemical potentials midway between those of the film's equilibria with its two neighbouring solids. In rev-vdW-DF2's tests of this slab with Cl, CO and an adatom, a finer k-mesh than the energies' moved an energy of adsorption by up to 0.03 eV (2.5%), a wider cell (where the site was the same) by 0.01 eV (1.1%), and more held layers by 0.11 eV (10.4%), where the percentages are of those energies' mean size. By rev-vdW-DF2's static energies this ending would take up more Al even at the film's Al-poor limit, so a lone fragment here binds to a face that would probably be partly covered. The film is taken to be this form of the crystal, though it may grow in another, or be amorphous.", "method": "Plane-wave PAW DFT. rev-vdW-DF2 made the structures and vibrations, from starts that learned potentials proposed, and r²SCAN+rVV10, optB88-vdW and RPBE are single points on those structures. optB88-vdW is close kin to rev-vdW-DF2, so their agreement shows little, and RPBE has no dispersion, so it binds large fragments too weakly. A star marks what is adsorbed. Each fragment is alone in its cell on a clean face, where a film that grows is crowded and rough. Energies are electronic, with no zero-point energy unless they say so. The slab is Al48Cu24, with its lowest 30 atoms held, in a cell of 1.41 nm² by 22.5 Å, with a dipole correction. Its k-mesh is 2×2 shifted for structures and 3×3 shifted for energies, which are extrapolated from a Gaussian smearing of 0.2 eV. Each energy had a search for lower electronic states. rev-vdW-DF2's also tested for a magnet, and the other methods have spin only where it found one. Free molecules and solids were relaxed in rev-vdW-DF2 too, in cells and meshes of their own, and each method has one cutoff for them and the slab. Atoms count as bonded within 1.22 times the sum of their covalent radii plus 0.1 Å, and hollows of different stacking aren't told apart. Wavenumbers are with the slab held still, so by the reduced mass the stretch of a bond to one of its atoms is too low, by up to about half where that atom is much the lighter.", "search": "The learned potential PET-MAD relaxed 112 starts, which were made by docking it at random sites. It then tried 64 changes to the lowest. Another learned potential relaxed 144 more starts. DFT relaxed 5 of the proposed structures.", "known_errors": ["Against 9 binding energies of H, O and small molecules on Ru, Rh and Ir, derived from measurements, the mean absolute error was 0.33 eV (29% of the mean size) in rev-vdW-DF2, 0.49 (43%) in r²SCAN+rVV10, 0.33 (29%) in optB88-vdW and 0.29 (25%) in RPBE. In rev-vdW-DF2, all of them were too strong. RPBE's error is mostly that of NH₃ and two alkanes, which it binds too weakly or not at all. In rev-vdW-DF2, 7 differences between them of over 0.2 eV (0.61 on average) were 25% off, and 100% had the right sign. So rev-vdW-DF2 missed our pass mark (0.2 eV and 25%, with differences under 50% off and 85% right in sign). Trends between faces are barely tested. No measured case had a halogen, a precursor or a large ligand, or was on Mo or a compound.", "A random 75 early fragments were searched again, about three times as hard and from another seed. In rev-vdW-DF2 that found a state over 0.1 eV lower (3% of a mean formation energy) in 6 of them, by at most 0.8 eV. The larger ones among them had had about 50 to 65 starts on PET-MAD, where later ones have 112."], "first_starts_that_became_something_else_on_PET-MAD": {"cyclo[C(CH2)CHN]*": 10, "cyclo[C(CH)CH2N]*": 9, "cyclo[C(N)CH2CH]*": 2}, "formation_energy_eV": {"reaction": "3 CH4(g) + NH3(g) → CH2C(CH)N* + 6 H2(g)", "rev-vdW-DF2": 3.15, "r²SCAN+rVV10": 3.53, "optB88-vdW": 3.01, "RPBE": 4.72, "range": "1.71 eV, 47% of their mean size (0.52 eV without RPBE)", "signs": "agree"}, "in_rev-vdW-DF2": {"bonded": "C to 1 Al and 1 Cu; C to 1 Al; N to 3 Al", "bonds_to_the_slab_Å": {"C1–Cu(s)": [1.99], "C1–Al(s)": [2.1], "C4–Al(s)": [2.11], "N7–Al(s)": [1.91, 1.99, 2.03]}, "own_bonds_Å": {"C1–H2": 1.1, "C1–C3": 1.42, "C3–C4": 1.45, "C4–H5": 1.1, "C4–H6": 1.1, "C3–N7": 1.4}, "bader_charge_e": -2.81, "bader_charges_e": {"C1": -0.76, "H2": 0.02, "C3": 0.34, "C4": -0.51, "H5": 0.03, "H6": 0.02, "N7": -1.96}, "work_function_eV": {"clean": 4.6, "with_it": 4.36}, "d_band_centre_of_the_bonded_atoms_when_clean_eV": -3.3, "largest_move_of_a_slab_atom_Å": 0.43, "poses_and_their_eV_above_it_on_the_structures_mesh": [["C to 1 Al and 1 Cu; C to 1 Al; N to 3 Al", 0.0], ["C to 1 Al and 1 Cu; C to 1 Al (×2); N to 3 Al", 0.18], ["C to 1 Al and 1 Cu; C to 1 Cu; N to 3 Al", 0.28], ["C to 2 Al; C to 1 Al; N to 2 Al and 1 Cu", 0.62]], "structure_Å": "C1 0.00 0.00 0.89; H2 0.23 -0.57 1.80; C3 -1.30 0.55 0.85; C4 -2.41 0.00 1.60; H5 -2.11 -0.71 2.39; H6 -3.18 0.71 1.93; N7 -1.56 1.53 -0.12; Al(s) 0.17 -1.47 -0.60; Cu(s) 1.42 0.90 -0.18; Al(s) -3.31 -0.98 -0.04; Al(s) -0.85 0.96 -1.90; Al(s) -3.10 2.63 -0.42; Al(s) -0.17 3.00 -0.05"}, "run_times": ["a search for a fragment's poses with the learned potential PET-MAD (79 atoms): 881 s on 16 vCPUs (Intel Xeon).", "relaxations with a learned potential, and not DFT (79 atoms): 22 s on one shared H100.", "rev-vdW-DF2 relaxation of a slab, 6 runs (72 to 79 atoms): 53 to 133 s each on 16 vCPUs (AMD EPYC, Intel Xeon).", "rev-vdW-DF2 single point on a slab, with a search for lower electronic states, 3 runs (72 to 79 atoms): 18 to 408 s each on 16 vCPUs (AMD EPYC, Intel Xeon).", "r²SCAN+rVV10 single point on a slab, with a search for lower electronic states, 2 runs (72 to 79 atoms): 152 to 275 s each on 16 vCPUs (Intel Xeon).", "optB88-vdW single point on a slab, with a search for lower electronic states, 2 runs (72 to 79 atoms): 28 to 65 s each on 16 vCPUs (AMD EPYC, Intel Xeon).", "RPBE single point on a slab, with a search for lower electronic states, 2 runs (72 to 79 atoms): 21 to 66 s each on 16 vCPUs (AMD EPYC, Intel Xeon).", "rev-vdW-DF2 force constants of an adsorbate by finite differences in the DFT code, 2 runs (79 atoms): 269 to 621 s each on 16 vCPUs (AMD EPYC, Intel Xeon)."]}